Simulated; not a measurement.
{"formula": "Ni2Si", "space_group": "Pnma", "property": "relaxed structure and ground state", "method": {"name": "AM05", "program": "VASP 6.6.1", "in_general": "The crystal is relaxed with density functional theory in VASP, a plane-wave PAW code, using AM05, a GGA functional, with spin. DFT starts from a learned potential's guess (PET-MAD or PET-OMat) where that lies near the starting structure, and from the starting structure too where the guess goes far. A few collinear magnetic orders are tried wherever a moment survives, and the relaxation keeps the starting symmetry unless such an order lowers it. All this is at 0 K, for perfectly ordered crystals, without zero-point energy, spin–orbit coupling, a Hubbard U or long-range dispersion forces. VASP gives the energies, forces and stresses, and our own optimiser moves the atoms and the cell, with the stress corrected for the finite cutoff."}, "values": {"volume_Å3_per_atom": 10.55, "density_g_per_cm3": 7.63, "formation_energy_eV_per_atom": -0.661, "band_gap_eV": 0.0, "magnetic_order": "none"}, "structure": {"cell": {"a": 4.89, "b": 3.702, "c": 6.996}, "sites": [["Ni", "4c", 0.0429, 0.25, 0.2091], ["Ni", "4c", 0.1723, 0.25, 0.5603], ["Si", "4c", 0.2059, 0.25, 0.8873]], "relaxed_in": "AM05", "starting_structure": "a measured one from the Crystallography Open Database", "before_relaxation": {"space_group": "Pnma", "cell": {"a": 4.99, "b": 3.72, "c": 7.06}, "sites": [["Ni", "4c", 0.042, 0.25, 0.203], ["Ni", "4c", 0.175, 0.25, 0.563], ["Si", "4c", 0.237, 0.25, 0.886]]}}, "measured": ["Measured at an unlisted temperature: a = 4.990 Å, b = 3.720 Å and c = 7.060 Å (Toman, Acta Crystallographica 5, 329, 1952; COD 2310985). The relaxed volume is 3.4% smaller. In the measured cell, the relaxed fractional coordinates put every atom within 0.16 Å of its measured place."], "notes_on_the_results": {"notes": ["Relaxed Ni₂Si: space group Pnma, 12 atoms in the primitive cell, 10.55 Å³ per atom, 7.63 g/cm³", "Neighbours: Ni1 has 5 Si (2 at 2.32, 1 at 2.39 and 2 at 2.55 Å) and 8 Ni at 2.51 to 2.67 Å. Ni2 has 5 Si (3 at 2.29, 1 at 2.31 and 1 at 2.64 Å) and 8 Ni at 2.54 to 2.67 Å. Si has 10 Ni at 2.29 to 2.64 Å. The shortest Si–Si distance is 3.11 Å.", "Formation energy: −0.661 eV per atom, from ferromagnetic fcc Ni (space group Fm-3m) and Si (space group Fd-3m).", "Magnetism: no moments. No lower state came from starting with parallel spins.", "Band gap (AM05): none, so it is a metal. The density of states at the Fermi level, averaged over about 0.1 eV, is 0.50 per eV per atom."]}, "run_times": {"this_calculation": ["VASP, AM05 single point, 4 runs (12 atoms): from 47 s (36 k-points, spin-polarised, light settings) to 2.0 min (360 k-points) on 16 vCPUs (AMD EPYC), summing to 5.8 min.", "The learned potential PET-OMat, finite-difference Hessian to precondition DFT's relaxation, 2 runs (12 atoms): 10 to 11 s each on 4 vCPUs (AMD EPYC).", "VASP, AM05 relaxation, 2 runs (12 atoms): 2.8 min (144 k-points, 3 steps) and 6.6 min (360 k-points, 4 steps) on 16 vCPUs (Intel Xeon).", "VASP, AM05 single point with band energies (12 atoms, 336 k-points, bands at 180 k-points): 4.8 min on 16 vCPUs (AMD EPYC).", "Together these used 5.3 vCPU-hours."]}}